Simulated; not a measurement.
{"material": "amorphous SiO₂/largely crystalline HfO₂ with an oxide layer of Ge, at 10.9×10¹⁴ cations/cm²", "family": "thinner and thicker dipole layers between amorphous silica and largely crystalline hafnia", "design": {"dopant": "Ge", "codopant": null, "share": 50, "cations": 12}, "added_cations_1e14_per_cm2": {"Ge": 10.88}, "method": "Learned potentials made this structure. NEP89 quenched the two films, and PET-MAD relaxed them, and then, with every mass set to 25 u, melted the middle of the stack at 5000 K, held it at 3200 K for 4.5 ps, cooled it to 1400 K in 9 ps and then to 100 K, and relaxed it. r²SCAN at 500 eV (PAW, Γ point, dipole correction) then relaxed it for up to 12 steps, towards 0.12 eV/Å. Atoms tagged 0 stayed where the potentials put them, and those tagged 2 moved as one body. The undoped stacks' and crystalline oxides' values were calculated beforehand in the DFT code, with the same PAW files. A threshold shift is the vacuum step of a blank, which is the same stack with a layer of HfO₂, less this stack's. The blank's layer has as many cations as this one. What HSE06 adds to the blank is taken from a blank with eight. No cell was tested for whether bonds still join the silica to the hafnia.", "check_against_measurements": "At this dose the method failed its check. With La, Al and Y, mean shifts from the blank were 0.37 V off, where predicting no shift gives 0.29, though the three came out in the measured order. From the stack with no layer, which wasn't the check's zero, they were 0.20 V off. The measured values were interpolated or scaled from other doses, and the other elements and quantities are unchecked at this one. No measured shift was compared for Ge.", "limits": "There is no silicon channel, gate metal or fixed charge, and the layer was put at the interface by hand. The potentials have no explicit long-range electrostatics. PET-MAD's energies favour large dipoles more than r²SCAN's do, so it probably exaggerates differences between layers. The slab's free faces can set its gap. The melt's height is fixed by an assumed volume for each oxide, which the added thickness mostly repeats.", "note": "This is one small glass. Its step scatters from glass to glass by 0.6 to 1.2 V, depending on the layer, so only the mean of many is a prediction. A state's shares are as the DFT code divides it among the atoms, and another division would give other shares.", "zero_of_the_shifts": "The blank only adds HfO₂ to HfO₂, which should shift nothing, yet its vacuum step lies 0.41 ± 0.05 V from that of the stack with no layer, for an unknown cause. So the zero of these shifts is unsure by about that much, and those from the blank were mostly more negative than the measured ones. This layer's mean shift is negative from the blank and positive from the stack with no layer, so the calculation doesn't show which way it moves a threshold.", "threshold_shift_of_all_cells_V": {"mean": -0.323, "standard_error": 0.074, "cells": 127, "mean_from_the_stack_with_no_layer": 0.088}, "r2SCAN": {"vacuum_step_hafnia_less_silica_eV": -1.03, "slab_gap_eV": 3.666, "highest_filled_state_shares": {"O": 0.96, "Si": 0.0, "Hf": 0.01, "Ge": 0.03}, "lowest_empty_state_shares": {"O": 0.58, "Si": 0.08, "Hf": 0.02, "Ge": 0.33}, "threshold_shift_V": -0.893, "largest_force_left_eV_per_angstrom": 0.149, "dopants": {"Ge": {"effective_coordination_number": 4.13, "oxygen_bond_angstrom": 1.765, "share_of_its_oxygens_on_Si": 0.29, "share_of_its_oxygens_on_Hf": 0.45}}, "Si_O_Si_bridges": 42, "oxygens_on_one_Si": 12, "O_O_bonds": 0}, "structure_from_the_learned_potentials": {"cell_angstrom": [10.5, 10.5, 30.0], "elements": "O O O O O O Si O Si Si Si O O O O O Si Si Si O O O O O O Si Si Si O O O Si O O O O Si O O O O Si O O O O Si Si O O Si Si O O Si O O O O O Si Si Si Si O O O Si O O O Si O O Hf O O Hf Hf Hf O O O Hf O O O O Hf O O O Hf O O Hf O O O O Hf O Hf O O Hf O O O O O O Hf Hf Hf O Hf Hf O O O Hf Hf O Hf O O O Hf O Hf O O O O O O O O Hf Hf O O Hf O O Ge Ge O Ge O O O O O Ge O O O Ge Ge O O Ge O Ge O Ge Ge O O O O O Ge O Ge O O O", "tags": "010001100100101110101101100111011110100001101111011100001100000110101010222211121121122122122121222111221222211122111111122211121211212121222211111111111111111111111111111111111111", "positions_angstrom": [[2.609, 7.785, 8.045], [5.493, 4.607, 12.419], [5.663, 5.964, 8.262], [4.306, 8.141, 6.096], [8.296, 1.01, 5.933], [6.048, 7.286, 11.825], [9.231, 3.311, 11.672], [8.242, 5.737, 7.256], [5.286, 4.387, 8.195], [0.253, 5.075, 13.244], [10.488, 8.053, 6.21], [6.395, 3.799, 7.186], [3.45, 3.335, 11.103], [2.153, 3.563, 5.476], [5.703, 3.986, 9.77], [1.18, 9.74, 9.301], [2.334, 4.494, 11.227], [8.825, 5.439, 5.77], [1.251, 8.171, 8.866], [3.838, 4.085, 7.533], [4.521, 1.251, 9.73], [2.743, 6.06, 11.492], [0.274, 1.742, 5.766], [7.578, 5.57, 11.063], [7.484, 3.07, 11.58], [6.728, 1.001, 6.263], [0.624, 3.317, 6.01], [1.52, 7.18, 11.664], [7.682, 7.309, 9.423], [9.406, 0.187, 10.468], [6.477, 1.127, 7.891], [5.647, 0.312, 9.025], [1.31, 4.118, 12.412], [6.753, 10.295, 10.113], [5.032, 1.601, 12.262], [6.797, 8.0, 7.28], [0.542, 3.376, 9.178], [1.538, 8.068, 5.692], [9.853, 0.628, 7.961], [2.889, 5.972, 6.021], [6.051, 10.086, 5.839], [4.281, 1.664, 17.27], [0.938, 1.83, 9.51], [4.785, 4.361, 5.116], [2.599, 0.9, 11.614], [1.58, 4.434, 9.789], [3.878, 1.78, 11.13], [0.096, 0.44, 9.371], [9.567, 6.902, 5.472], [9.655, 3.52, 10.112], [8.022, 10.141, 11.132], [7.431, 7.225, 11.006], [9.976, 4.324, 5.441], [4.895, 9.647, 8.161], [7.15, 6.618, 8.074], [6.222, 2.207, 5.279], [0.429, 6.581, 12.688], [0.956, 7.273, 10.152], [7.487, 4.775, 5.007], [0.604, 3.731, 7.565], [3.409, 4.463, 5.999], [5.507, 8.925, 6.842], [6.265, 3.812, 5.565], [6.461, 4.42, 11.154], [1.646, 8.702, 12.161], [0.049, 7.833, 7.862], [9.873, 2.062, 12.469], [2.859, 7.511, 6.461], [9.311, 4.577, 12.657], [9.984, 9.557, 5.861], [8.233, 8.561, 11.53], [9.77, 0.587, 6.354], [8.931, 3.528, 22.979], [1.938, 8.78, 22.986], [7.182, 10.193, 23.464], [3.682, 1.134, 24.993], [9.579, 1.728, 20.52], [1.99, 3.93, 15.811], [2.141, 3.529, 20.875], [5.433, 2.28, 24.567], [7.18, 9.852, 21.32], [5.185, 7.679, 19.156], [3.687, 8.825, 24.944], [0.091, 0.458, 19.454], [0.025, 7.19, 20.504], [1.934, 6.058, 23.176], [7.184, 6.384, 24.988], [2.137, 4.825, 19.373], [7.183, 4.943, 23.463], [1.934, 3.53, 22.982], [9.08, 4.52, 19.123], [5.436, 3.526, 22.98], [3.683, 10.192, 23.467], [7.183, 7.351, 20.918], [8.933, 8.777, 22.982], [6.389, 5.907, 17.638], [0.185, 6.384, 24.99], [5.432, 0.806, 23.178], [7.184, 1.135, 24.989], [6.934, 2.322, 20.158], [0.262, 5.578, 19.063], [1.902, 9.866, 19.547], [8.932, 2.281, 24.564], [3.685, 3.575, 24.938], [2.126, 7.307, 18.674], [1.936, 7.529, 24.568], [1.934, 0.807, 23.178], [0.183, 1.135, 24.991], [3.685, 6.382, 24.989], [3.929, 2.301, 20.673], [7.44, 7.556, 17.676], [3.765, 4.785, 21.322], [0.183, 10.194, 23.467], [3.684, 4.943, 23.462], [8.763, 8.466, 20.966], [5.675, 2.397, 17.748], [5.504, 3.651, 20.817], [3.81, 6.241, 19.393], [7.203, 4.558, 21.438], [0.108, 9.763, 21.34], [2.309, 6.285, 15.946], [5.434, 7.53, 24.564], [1.934, 2.28, 24.566], [0.183, 8.826, 24.942], [5.567, 8.576, 20.857], [3.876, 10.104, 21.237], [7.596, 4.632, 16.839], [8.933, 0.804, 23.176], [1.699, 8.361, 20.809], [5.432, 8.778, 22.979], [9.154, 3.488, 16.931], [8.52, 1.911, 17.965], [5.434, 6.055, 23.174], [9.143, 2.559, 15.193], [7.181, 8.826, 24.939], [8.779, 9.566, 16.318], [7.184, 3.577, 24.94], [3.495, 7.458, 21.022], [0.18, 3.577, 24.937], [0.183, 4.945, 23.464], [8.934, 7.53, 24.567], [8.934, 6.056, 23.176], [10.363, 6.75, 17.512], [8.839, 3.474, 20.819], [9.151, 9.38, 19.139], [4.397, 5.994, 17.282], [3.184, 0.715, 20.012], [4.355, 9.766, 15.197], [7.618, 0.494, 12.504], [2.83, 9.906, 12.482], [5.522, 4.972, 19.297], [1.662, 1.753, 20.029], [0.396, 4.881, 14.794], [10.416, 0.137, 14.472], [4.169, 8.388, 16.254], [10.448, 10.115, 16.141], [5.743, 5.794, 15.209], [4.711, 0.754, 15.985], [1.425, 2.395, 14.725], [10.371, 1.864, 14.185], [5.333, 4.364, 14.185], [3.947, 0.602, 18.46], [6.409, 2.886, 14.256], [5.068, 8.158, 12.939], [3.168, 2.768, 17.005], [7.979, 9.176, 17.795], [5.711, 9.307, 14.126], [6.627, 1.89, 12.824], [6.954, 1.531, 18.569], [1.202, 8.883, 16.172], [0.226, 4.408, 21.217], [0.538, 4.093, 17.36], [6.711, 10.285, 18.37], [2.969, 10.161, 14.189], [4.076, 6.702, 15.601], [3.934, 7.153, 13.824], [1.397, 7.395, 17.011], [3.668, 4.284, 14.623], [0.32, 0.675, 17.468], [4.26, 9.186, 11.772]]}, "structure_after_r2SCAN": {"cell_angstrom": [10.5, 10.5, 30.0], "elements": "O O O O O O Si O Si Si Si O O O O O Si Si Si O O O O O O Si Si Si O O O Si O O O O Si O O O O Si O O O O Si Si O O Si Si O O Si O O O O O Si Si Si Si O O O Si O O O Si O O Hf O O Hf Hf Hf O O O Hf O O O O Hf O O O Hf O O Hf O O O O Hf O Hf O O Hf O O O O O O Hf Hf Hf O Hf Hf O O O Hf Hf O Hf O O O Hf O Hf O O O O O O O O Hf Hf O O Hf O O Ge Ge O Ge O O O O O Ge O O O Ge Ge O O Ge O Ge O Ge Ge O O O O O Ge O Ge O O O", "tags": "010001100100101110101101100111011110100001101111011100001100000110101010222211121121122122122121222111221222211122111111122211121211212121222211111111111111111111111111111111111111", "positions_angstrom": [[2.609, 7.785, 8.045], [5.77, 4.434, 12.325], [5.663, 5.964, 8.262], [4.306, 8.141, 6.096], [8.296, 1.01, 5.933], [6.002, 7.057, 11.329], [9.386, 3.152, 11.561], [8.242, 5.737, 7.256], [5.286, 4.387, 8.195], [0.307, 4.885, 13.271], [10.488, 8.053, 6.21], [6.395, 3.799, 7.186], [3.577, 3.228, 11.204], [2.153, 3.563, 5.476], [5.791, 3.922, 9.714], [1.243, 9.692, 9.28], [2.448, 4.382, 11.228], [8.825, 5.439, 5.77], [1.256, 8.119, 8.881], [3.838, 4.085, 7.533], [4.61, 1.186, 9.804], [2.779, 5.968, 11.433], [0.274, 1.742, 5.766], [7.803, 5.429, 10.963], [7.654, 2.877, 11.424], [6.728, 1.001, 6.263], [0.624, 3.317, 6.01], [1.54, 7.048, 11.678], [7.863, 7.253, 9.344], [9.47, -0.021, 10.399], [6.477, 1.127, 7.891], [5.7, 0.264, 9.036], [1.42, 4.029, 12.414], [6.823, 10.187, 10.082], [5.199, 1.472, 12.314], [6.797, 8.0, 7.28], [0.64, 3.304, 9.145], [1.538, 8.068, 5.692], [9.853, 0.628, 7.961], [2.889, 5.972, 6.021], [6.051, 10.086, 5.839], [4.912, 1.232, 16.826], [0.997, 1.75, 9.476], [4.785, 4.361, 5.116], [2.728, 0.777, 11.73], [1.746, 4.278, 9.772], [3.994, 1.668, 11.231], [0.142, 0.368, 9.337], [9.567, 6.902, 5.472], [9.753, 3.513, 10.02], [8.099, 9.959, 11.083], [7.544, 7.063, 10.89], [9.976, 4.324, 5.441], [4.895, 9.647, 8.161], [7.15, 6.618, 8.074], [6.222, 2.207, 5.279], [0.48, 6.401, 12.725], [0.955, 7.216, 10.17], [7.487, 4.775, 5.007], [0.604, 3.731, 7.565], [3.409, 4.463, 5.999], [5.507, 8.925, 6.842], [6.265, 3.812, 5.565], [6.678, 4.273, 11.03], [1.706, 8.539, 12.239], [0.049, 7.833, 7.862], [10.182, 1.887, 12.149], [2.859, 7.511, 6.461], [9.398, 4.333, 12.648], [9.984, 9.557, 5.861], [8.25, 8.385, 11.536], [9.77, 0.587, 6.354], [9.603, 2.925, 22.501], [2.61, 8.176, 22.508], [7.853, 9.589, 22.986], [4.353, 0.53, 24.515], [10.212, 1.18, 19.967], [2.491, 3.56, 15.605], [2.814, 2.948, 20.424], [6.105, 1.676, 24.089], [7.835, 9.276, 20.841], [5.844, 7.105, 18.653], [4.359, 8.221, 24.466], [0.776, -0.082, 18.985], [0.67, 6.65, 20.199], [2.606, 5.454, 22.698], [7.856, 5.78, 24.51], [2.787, 4.274, 18.959], [7.855, 4.339, 22.984], [2.606, 2.926, 22.503], [9.667, 4.059, 18.724], [6.108, 2.923, 22.502], [4.354, 9.588, 22.989], [7.872, 6.797, 20.358], [9.605, 8.174, 22.504], [6.829, 5.698, 17.156], [0.856, 5.78, 24.512], [6.104, 0.202, 22.7], [7.855, 0.531, 24.51], [7.613, 1.828, 19.67], [0.877, 5.041, 18.786], [2.59, 9.312, 19.07], [9.604, 1.677, 24.086], [4.356, 2.971, 24.46], [2.607, 6.77, 18.336], [2.607, 6.925, 24.09], [2.606, 0.203, 22.7], [0.854, 0.531, 24.513], [4.357, 5.778, 24.511], [4.605, 1.756, 20.168], [7.974, 7.275, 17.015], [4.419, 4.217, 20.865], [0.855, 9.59, 22.988], [4.356, 4.339, 22.984], [9.434, 7.932, 20.464], [6.23, 2.021, 17.374], [6.171, 3.144, 20.298], [4.389, 5.66, 18.983], [7.848, 4.022, 20.965], [0.776, 9.226, 20.853], [2.605, 5.847, 15.652], [6.106, 6.926, 24.086], [2.605, 1.676, 24.088], [0.854, 8.222, 24.464], [6.241, 7.992, 20.38], [4.562, 9.552, 20.752], [8.068, 4.374, 16.477], [9.605, 0.2, 22.698], [2.366, 7.826, 20.35], [6.104, 8.174, 22.501], [9.708, 3.365, 16.41], [9.12, 1.695, 17.372], [6.106, 5.451, 22.696], [9.541, 2.15, 14.811], [7.853, 8.222, 24.46], [9.361, 9.322, 15.79], [7.855, 2.973, 24.462], [4.177, 6.924, 20.566], [0.852, 2.973, 24.459], [0.855, 4.341, 22.985], [9.606, 6.926, 24.089], [9.606, 5.453, 22.698], [10.757, 6.267, 17.302], [9.459, 2.912, 20.334], [9.816, 8.863, 18.614], [4.773, 5.48, 16.911], [3.863, 0.164, 19.535], [4.85, 9.32, 14.969], [7.818, 0.332, 12.458], [2.927, 9.723, 12.515], [6.109, 4.499, 18.828], [2.329, 1.175, 19.626], [0.422, 4.54, 14.814], [11.118, -0.126, 14.007], [4.605, 7.928, 15.988], [11.052, 9.769, 15.663], [6.27, 5.694, 14.933], [5.453, 0.324, 15.576], [1.85, 2.24, 14.329], [10.816, 1.6, 13.809], [5.843, 4.213, 14.067], [4.517, 0.115, 17.932], [6.806, 2.718, 14.171], [5.125, 7.841, 12.591], [3.766, 2.296, 16.495], [8.616, 8.825, 17.268], [6.025, 8.84, 13.725], [6.839, 1.711, 12.752], [7.632, 1.185, 18.015], [1.607, 8.37, 15.775], [0.885, 3.838, 20.748], [1.152, 3.631, 17.106], [7.396, 9.944, 17.883], [3.363, 9.866, 14.183], [4.374, 6.253, 15.282], [4.124, 6.804, 13.56], [1.737, 6.95, 16.733], [4.169, 4.283, 14.53], [0.971, 0.253, 17.022], [4.239, 8.984, 11.603]]}, "run_times": ["melt and quench of 2 cells with the learned potential PET-MAD, 64 runs (180 atoms): 3,212 to 9,440 s each on 4 vCPUs (AMD EPYC, Intel Xeon).", "r²SCAN relaxation, 128 runs (180 atoms): 86 to 940 s each on 16 vCPUs (AMD EPYC, Intel Xeon).", "HSE06 single point, 4 runs (180 atoms): 495 to 1,134 s each on 16 vCPUs (AMD EPYC)."]}